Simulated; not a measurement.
{"formula": "Cu2CdSiSe2S2", "space_group": "C2", "property": "barrier to an ion's migration", "of": {"ion": "Cu", "charge": 1, "mechanism": "interstitial", "path": "the easiest"}, "method": {"name": "HSE06 in a supercell, on paths from nudged elastic bands in the learned potential PET-MAD", "program": "The DFT code, with UPET 0.3.1 and ASE 3.30 for the paths", "known_error": "In our tests on 21 barriers of charged defects in insulators, nearly all of them vacancies, HSE06 missed the measured one by 0.16 eV on average and was too low in 17, where r²SCAN missed by 0.13 eV."}, "notes": ["The barrier is the least energy, above the lowest form of one isolated interstitial, at which the hops that were found join into an endless path. The energy to make the interstitial, its binding to other defects, and zero-point motion are left out.", "The supercell has 48 atoms and repeats every 10.3 Å, with the crystal's lattice held. The interstitial is made by adding Cu⁺, against a uniform background charge, so no polaron goes with it. The lattice is r²SCAN's, and HSE06's own could give another barrier. The potential has no notion of charge, so its own energies may be those of another charge.", "The potential's own figures, the hops' lengths and the size corrections come from structures that the learned potential PET-MAD relaxed and DFT didn't. The potential was trained on r²SCAN, and has no notion of charge.", "Each energy has its own size correction, for the strain between the defect and its periodic copies, which the potential finds in a cell of 288 atoms.", "HSE06 samples the supercell's whole zone with one special k-point.", "The search follows a limited number of forms and hops, and can miss a lower path.", "Fixed settings of the search for hops, unless a run says otherwise: BFGS relaxes the defect's forms to 0.015 eV/Å or for 150 steps, whichever comes first. Each hop is first relaxed halfway along, in up to 5 of the roomiest ways past the atoms in between. Only hops that may bear on a barrier, and a few more, get a band, by one of those ways. Another way gets one only if its middle lies below that band's top, so a lower way can be missed. A band starts with 5 to 9 images between its ends, and has springs of 1 eV/Å² and the improved tangent. FIRE moves it to 0.3 eV/Å or for 25 steps, and then, with its top image climbing and looser limits for the others, to 0.04 eV/Å or for 80 steps. A band that passes a resting place is split there. A top image that hasn't settled is then moved on its own, by BFGS. A hop is given up if its ends relax to other places, if over 0.12 eV/Å is left on its top image, or if an atom jumps over 2.2 Å between images. In a larger cell BFGS relaxes each form and saddle to 0.01 eV/Å or for 110 steps, with a saddle kept from moving along its unstable mode, or along its band if none is found. It counts as lost there if its fastest atom's distance to one of its 4 nearest neighbours changes by over 0.3 Å. Any band still running 120 minutes into the search is stopped, and so is any relaxation at 180 minutes.", "Fixed settings of the denser bands in PET-MAD: up to 12 hops that still have no saddle, and may decide the easiest path or the barrier that was asked for, get such bands from two starts, and keep the lower. Those have 7 to 35 images between their ends, whatever number the run has set, and springs of 5 eV/Å². FIRE moves them whole for up to 250 steps, and only then do their top images climb, by BFGS. They are given up 220 minutes into the search, and in this potential the search's other two limits on time are 180 minutes longer than usual.", "Fixed settings of DFT's correction of a hop: it takes up to 10 quasi-Newton steps, which start from the potential's force constants and move no atom over 0.2 Å. They end once the next is predicted to change the energy by under 0.02 eV, or 0.06 after the last that is allowed, and that change is added. A saddle whose first forces reach 0.15 eV/Å (rms) is also tested by a step off it, if any step is left. HSE06 takes its own such steps after the semilocal functional's, from that one's geometry and force constants wherever it has settled the cell.", "The remaining notes are on the crystal's structure and ground state.", "r²SCAN puts Cu's and Ag's filled d levels too high, so such a compound's gap is typically 0.6 to 1.1 eV too narrow, and can close."], "caution": "Some of these results are doubtful; see the notes after them.", "values": {"barrier_eV": 0.35, "path_crosses_the_crystal": "along [101]", "hops_calculated_in_DFT": [{"between": "form A and form B", "atoms_move_by_Å": [2.65, 2.64], "saddle_above_the_lowest_form_eV": 0.35}], "energy_above_the_lowest_form_eV": {"form A": 0.0, "form B": 0.0}, "neighbours_of_the_ion_that_moves_farthest": {"at_the_limiting_saddle": "1 S at 2.15 Å and 1 Se at 2.26 Å", "nearest_other_atom_there": "Cu at 2.47 Å", "nearest_S_there_had_they_not_moved": "1.91 Å", "nearest_S_when_it_is_on_its_lattice_site": "2 at 2.28 Å"}, "size_correction_in_the_barrier_eV": -0.02, "by_the_learned_potential_alone": {"barrier_eV": 0.32, "energies_along_the_limiting_hop_without_size_correction_eV": [0.0, 0.22, 0.34, 0.34, 0.34, 0.2, 0.02], "limiting_hop_bows_by_Å": 0.3}}, "structure": {"cell": {"a": 11.878, "b": 5.59, "c": 5.598, "beta": 117.18}, "sites": [["Cu", "4c", 0.2504, 0, 0.2791], ["Cd", "2a", 0, 0.4972, 0], ["Si", "2b", 0, 0.018, 0.5], ["Se", "4c", 0.1342, 0.7866, 0.8546], ["S", "4c", 0.1269, 0.2277, 0.4059]], "relaxed_in": "r²SCAN", "starting_structure": "a calculated one from the Open Quantum Materials Database"}, "ground_state": {"method": "r²SCAN", "program": "dft", "energy_above_hull_meV_per_atom": 12, "magnetic_order": "none"}, "notes_on_the_results": {"notes": ["As the potential relaxes it, without DFT, the interstitial can rest in several forms. Form A is at (0.50, 0.01, 0.50), with 2 S at 2.44 Å, 2 Se at 2.50 Å and 2 Cu at 2.59 Å. Form B, which is 0.03 eV higher, is at (0.50, 0.51, 0.00), with 2 S at 2.42 Å, 2 Se at 2.51 Å and 2 Cu at 2.59 Å. Form C, which is 0.42 eV higher, is a pair of Cu atoms 2.44 Å apart, in place of one on a site of Cu. Form D, which is 0.45 eV higher, is at (0.19, 0.87, 0.48), with 2 S at 2.23 to 2.26 Å, 1 Se at 2.54 Å, 1 Si at 2.63 Å and 2 Cu at 2.41 to 2.45 Å.", "For comparison, r²SCAN by the DFT code puts the limiting saddle 0.27 eV above the same form of the interstitial, with the same correction for the cell's size, where HSE06 has 0.35. r²SCAN's forces were already small for the interstitial, which it left as the potential had relaxed it.", "On the interstitial as the potential had relaxed it, HSE06 found forces of 0.18 eV/Å (rms), and took 1 step, which moved atoms by up to 0.07 Å. On the saddle as r²SCAN had relaxed it, HSE06 found forces of 0.20 eV/Å (rms), and took 1 step, which moved atoms by up to 0.12 Å.", "Of 31 candidate hops, the potential has a finished band for 28. With no correction for the cell's size, it has the limiting hop's top at 0.34 eV. The lowest hops that this calculation left to the potential are one from form B to form D, of 2.73 Å, with its top at 0.46 eV; one from form A to form D, in which 2 atoms move together, by 2.65 and 1.73 Å, at 0.47 eV; one from form A to form B, of 3.93 Å along ⟨011⟩, at 0.48 eV. Those with no finished band include one from form D to form D, of 3.08 Å, whose roughly relaxed middle lies at 0.58 eV.", "HSE06's barrier was sought only for the easiest path. In the semilocal functional, the easiest path takes 0.27 eV, and joining hops into one network in all three directions takes 0.31 eV, by a calculation that rests partly on structures which only the potential relaxed.", "In the supercell the potential has 0.34 eV for the saddle that limits its own easiest path, and on the same structures, with no atom moved, a second potential, PET-OMat, has 0.30 eV."]}, "run_times": {"this_property": ["HSE06 single point, 8 runs: from 15 s (8 atoms, 32 k-points) to 57 s (49 atoms, 1 k-point, charged cell) on 16 vCPUs (AMD EPYC), summing to 6.0 min.", "r²SCAN single point, 5 runs: from 10 s (8 atoms, 32 k-points) to 28 s (49 atoms, 1 k-point, charged cell) on 4 vCPUs (AMD EPYC), summing to 95 s.", "The learned potential PET-MAD, relaxations and nudged elastic bands for an interstitial's hops, then single points of the smaller cell in PET-OMat (49 atoms, at least 28 paths, minima and saddles relaxed again with 289 atoms): 43 min on 16 vCPUs (AMD EPYC).", "The learned potential PET-MAD, finite-difference Hessian to precondition DFT's steps, 3 runs (49 atoms): 34 to 35 s each on 4 vCPUs (AMD EPYC), summing to 1.7 min.", "Together these used 13 vCPU-hours."]}}